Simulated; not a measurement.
{"fragment": "SiF2", "formula": "SiF2", "face": "C54-TiSi₂(111)", "about": "Part of a network of reactions for the thermal atomic layer deposition of TiSi2 on itself. The slab was cut from the crystal at rev-vdW-DF2's lattice (a = 4.805, b = 8.267, c = 8.541 Å), and is 6.9 Å thick, with its lowest 42% of atoms held and Si outermost. In rev-vdW-DF2 it had the lowest surface energy of 26 endings of 9 low-index faces that aren't polar, each in its smallest cell, at chemical potentials midway between those of the film's equilibria with its two neighbouring solids. In rev-vdW-DF2's tests of this slab with Cl, CO and an adatom, a finer k-mesh than the energies' moved an energy of adsorption by up to 0.01 eV (1.1%), a wider cell (where the site was the same) by 0.006 eV (0.5%), and more held layers by 0.04 eV (3.5%), where the percentages are of those energies' mean size. The film is taken to be this form of the crystal, though it may grow in another, or be amorphous.", "method": "Plane-wave PAW DFT. rev-vdW-DF2 made the structures and vibrations, from starts that learned potentials proposed, and r²SCAN+rVV10, optB88-vdW and RPBE are single points on those structures. optB88-vdW is close kin to rev-vdW-DF2, so their agreement shows little, and RPBE has no dispersion, so it binds large fragments too weakly. A star marks what is adsorbed. Each fragment is alone in its cell on a clean face, where a film that grows is crowded and rough. Energies are electronic, with no zero-point energy unless they say so. The slab is Ti24Si48, with its lowest 30 atoms held, in a cell of 1.36 nm² by 22.5 Å, with a dipole correction. Its k-mesh is 2×2 shifted for structures and 3×3 for energies, which are extrapolated from a Gaussian smearing of 0.2 eV. Each energy had a search for lower electronic states. rev-vdW-DF2's also tested for a magnet, and the other methods have spin only where it found one. Free molecules and solids were relaxed in rev-vdW-DF2 too, in cells and meshes of their own, and each method has one cutoff for them and the slab. Atoms count as bonded within 1.22 times the sum of their covalent radii plus 0.1 Å, and hollows of different stacking aren't told apart. Wavenumbers are with the slab held still, so by the reduced mass the stretch of a bond to one of its atoms is too low, by up to about half where that atom is much the lighter.", "search": "The learned potential PET-MAD relaxed 112 starts, which were made by docking it at random sites. It then tried 64 changes to the lowest. Another learned potential relaxed 144 more starts. DFT relaxed 5 of the proposed structures.", "known_errors": ["Against 9 binding energies of H, O and small molecules on Ru, Rh and Ir, derived from measurements, the mean absolute error was 0.33 eV (29% of the mean size) in rev-vdW-DF2, 0.49 (43%) in r²SCAN+rVV10, 0.33 (29%) in optB88-vdW and 0.29 (25%) in RPBE. In rev-vdW-DF2, all of them were too strong. RPBE's error is mostly that of NH₃ and two alkanes, which it binds too weakly or not at all. In rev-vdW-DF2, 7 differences between them of over 0.2 eV (0.61 on average) were 25% off, and 100% had the right sign. So rev-vdW-DF2 missed our pass mark (0.2 eV and 25%, with differences under 50% off and 85% right in sign). Trends between faces are barely tested. No measured case had a halogen, a precursor or a large ligand, or was on Mo or a compound.", "A random 75 early fragments were searched again, about three times as hard and from another seed. In rev-vdW-DF2 that found a state over 0.1 eV lower (3% of a mean formation energy) in 6 of them, by at most 0.8 eV. The larger ones among them had had about 50 to 65 starts on PET-MAD, where later ones have 112."], "first_starts_that_became_something_else_on_PET-MAD": {"SiF* + F*": 3}, "adsorption_energy_eV": {"reaction": "SiF2(g) → SiF2*", "rev-vdW-DF2": -1.66, "r²SCAN+rVV10": -2.0, "optB88-vdW": -1.61, "RPBE": -1.22, "range": "0.78 eV, 48% of their mean size (0.39 eV without RPBE)", "signs": "agree"}, "formation_energy_eV": {"reaction": "2 HF(g) + SiH4(g) → SiF2* + 3 H2(g)", "rev-vdW-DF2": -2.76, "r²SCAN+rVV10": -2.86, "optB88-vdW": -2.8, "RPBE": -2.1, "range": "0.76 eV, 29% of their mean size (0.10 eV without RPBE)", "signs": "agree"}, "desorption": {"about": "Whole, by detailed balance with an ideal gas, assuming that every collision sticks with no barrier, on 15 sites a nm². It may react sooner. The adsorbate's atoms vibrate harmonically on a rigid slab, with imaginary modes and those under 50 cm⁻¹ raised to that, which understates the entropy of what is loosely bound.", "°C": [200, 300, 400], "rev-vdW-DF2_zero_point_change_on_adsorbing_eV": 0.05, "free_energy_of_adsorption_at_10_Pa_eV": {"rev-vdW-DF2": [-0.4, -0.16, 0.09], "r²SCAN+rVV10": [-0.74, -0.49, -0.25], "optB88-vdW": [-0.35, -0.1, 0.14], "RPBE": [0.04, 0.29, 0.53]}, "log10_rate_constant_per_s": {"rev-vdW-DF2": [-0.3, 2.6, 4.6], "r²SCAN+rVV10": [-3.9, -0.4, 2.0], "optB88-vdW": [0.3, 3.1, 5.0], "RPBE": [4.5, 6.5, 7.9], "range": [8.4, 6.9, 5.9], "range_without_RPBE": [4.2, 3.5, 3.0]}}, "in_rev-vdW-DF2": {"bonded": "Si to 2 Si and 1 Ti", "bonds_to_the_slab_Å": {"Si2–Ti(s)": [2.47], "Si2–Si(s)": [2.58, 2.85]}, "own_bonds_Å": {"F1–Si2": 1.61, "Si2–F3": 1.62}, "bader_charge_e": -0.23, "bader_charges_e": {"F1": -0.86, "Si2": 1.49, "F3": -0.86}, "work_function_eV": {"clean": 4.68, "with_it": 4.93}, "d_band_centre_of_the_bonded_atoms_when_clean_eV": 1.13, "largest_move_of_a_slab_atom_Å": 0.08, "wavenumbers_cm-1": "31 59 88 164 184 250 361 802 821", "structure_Å": "F1 0.00 0.00 2.47; Si2 -0.72 -0.89 1.33; F3 -0.92 -2.26 2.16; Ti(s) -1.33 -0.15 -0.95; Si(s) 0.63 -1.69 -0.71; Si(s) -3.05 -1.81 -0.04"}, "run_times": ["a search for a fragment's poses with the learned potential PET-MAD (75 atoms): 504 s on 16 vCPUs (AMD EPYC).", "relaxations with a learned potential, and not DFT (75 atoms): 21 s on one shared H100.", "rev-vdW-DF2 relaxation of a slab, 6 runs (72 to 75 atoms): 25 to 210 s each on 16 vCPUs (AMD EPYC, Intel Xeon).", "rev-vdW-DF2 single point on a slab, with a search for lower electronic states, 3 runs (72 to 75 atoms): 15 to 260 s each on 16 vCPUs (AMD EPYC).", "r²SCAN+rVV10 single point on a slab, with a search for lower electronic states, 2 runs (72 to 75 atoms): 68 to 72 s each on 16 vCPUs (AMD EPYC).", "optB88-vdW single point on a slab, with a search for lower electronic states, 2 runs (72 to 75 atoms): 23 to 39 s each on 16 vCPUs (AMD EPYC).", "RPBE single point on a slab, with a search for lower electronic states, 2 runs (72 to 75 atoms): 31 to 41 s each on 16 vCPUs (AMD EPYC).", "rev-vdW-DF2 force constants of an adsorbate by finite differences in the DFT code (75 atoms): 219 s on 16 vCPUs (AMD EPYC)."]}